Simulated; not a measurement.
{"step": "Al(iPr-amd)(C2H5)* → Al(iPr-amd)* + C2H5*", "abbreviations": {"iPr-amd": "N,N'-diisopropylacetamidinate, C8H17N2"}, "face": "θ-CuAl₂(101)", "about": "Part of a network of reactions for the thermal atomic layer deposition of CuAl2 on itself. The slab was cut from the crystal at rev-vdW-DF2's lattice (a = 6.044, c = 4.870 Å), and is 6.3 Å thick, with its lowest 42% of atoms held and Al and Cu outermost. In rev-vdW-DF2 its surface energy is 20% above that of the lowest face that was tried, (001), at chemical potentials midway between those of the film's equilibria with its two neighbouring solids. In rev-vdW-DF2's tests of this slab with Cl, CO and an adatom, a finer k-mesh than the energies' moved an energy of adsorption by up to 0.03 eV (2.5%), a wider cell (where the site was the same) by 0.01 eV (1.1%), and more held layers by 0.11 eV (10.4%), where the percentages are of those energies' mean size. By rev-vdW-DF2's static energies this ending would take up more Al even at the film's Al-poor limit, so a lone fragment here binds to a face that would probably be partly covered. The film is taken to be this form of the crystal, though it may grow in another, or be amorphous.", "method": "Plane-wave PAW DFT in our DFT code. rev-vdW-DF2 made the structures and vibrations, from starts that learned potentials proposed, and r²SCAN+rVV10, optB88-vdW and RPBE are single points on those structures. optB88-vdW is close kin to rev-vdW-DF2, so their agreement shows little, and RPBE has no dispersion, so it binds large fragments too weakly. A star marks what is adsorbed. Each fragment is alone in its cell on a clean face, where a film that grows is crowded and rough. Energies are electronic, with no zero-point energy unless they say so. The slab is Al64Cu32, with its lowest 40 atoms held, in a cell of 1.88 nm² by 25 Å, with a dipole correction. Its k-mesh is 2×2 shifted for structures and 2×2 shifted for energies, which are extrapolated from a Gaussian smearing of 0.2 eV. Each energy had a search for lower electronic states. rev-vdW-DF2's also tested for a magnet, and the other methods have spin only where it found one. Wavenumbers are with the slab held still, so by the reduced mass the stretch of a bond to one of its atoms is too low, by up to about half where that atom is much the lighter. Reactants and products are each at their lowest found, and apart, from runs that aren't among those timed here. Atoms count as bonded within 1.22 times the sum of their covalent radii plus 0.1 Å, and hollows of different stacking aren't told apart.", "search": "The learned potential PET-MAD began 18 scans and 40 guesses with the bonds half made, and refined the lowest, which it also tried at 24 other places. Another learned potential climbed from 32 copies of the lowest tops. DFT tried 2 of the lowest paths, and a lower one may exist. Moves between sites and conformers are taken to be faster than the step. One calculator jumped between all these structures, which is the likely cause of any warning on its trajectory's energy.", "known_errors": ["Against 15 barriers of small molecules on Ru, Rh, Ir and NiAl, derived from measurements (three are those of functionals that match molecular beams, one of them RPBE), the mean absolute error was 0.41 eV (46% of the mean size) in rev-vdW-DF2, 0.50 (55%) in r²SCAN+rVV10, 0.35 (39%) in optB88-vdW and 0.16 (18%) in RPBE. On average rev-vdW-DF2 put the 7 from the gas 0.56 eV (77%) too low, the 5 splittings on the surface 0.29 eV (31%) too low and the 3 recombinations 0.28 eV (22%) too high. In rev-vdW-DF2, 29 differences between them of over 0.2 eV (0.87 on average) were 58% off, and 86% had the right sign. So rev-vdW-DF2 missed our pass mark (0.2 eV and 25%, with differences under 50% off and 85% right in sign). RPBE met it. Trends between faces are barely tested. No measured case had a halogen, a precursor or a large ligand, or was on Mo or a silicide.", "In all 26 whole reactions that were checked against tabulated enthalpies (of metal halides, carbonyls and RuO₄), all four methods put the way from the gaseous precursor to the film too far uphill, by a mean 1.6 to 1.9 eV a molecule (47% to 57% of the mean size). Their spread doesn't show this error, and how it's shared among the steps is unknown.", "A random 162 steps were searched again on PET-MAD alone, about three times as hard and from another seed. In rev-vdW-DF2 its top was over 0.1 eV lower (about 14% of a typical barrier) in 24, and that much higher in 11. Only 10 of the lower ones were converged saddles that lead to the products, and those were at most 0.5 eV lower.", "As a test of the program alone, VASP made r²SCAN+rVV10 single points on the same structures for 1099 steps of smaller fragments without spin. Its barriers differed from our DFT code's by a mean 0.004 eV (0.6% of their mean size), and by at most 0.03."], "outcome": "The top is a saddle that was converged on DFT's forces, with a negative curvature along its mode. DFT relaxations from its two sides gave the structures before and after it. Those could stop at 0.05 eV/Å, so either may be a shelf and no true minimum.", "top_above_the_reactants_eV": {"r²SCAN+rVV10": 0.93, "RPBE": 0.43}, "reaction_energy_eV": {"rev-vdW-DF2": 0.31, "r²SCAN+rVV10": 0.36, "optB88-vdW": 0.38, "RPBE": -0.23, "range": "0.61 eV, 191% of their mean size (0.07 eV without RPBE)", "signs": "differ, but only by RPBE's"}, "rates": {"about": "By transition-state theory, at kT/h over the highest in free energy of the top and the two sides, with no tunnelling, diffusion or count of equivalent paths. Where two fragments meet, a constant is per site, and is to be multiplied by both coverages. The adsorbate's atoms vibrate harmonically on a rigid slab, with imaginary modes and those under 50 cm⁻¹ raised to that, which understates the entropy of what is loosely bound.", "°C": [200, 300, 400], "forward": {"rev-vdW-DF2_zero_point_change_to_the_top_eV": -0.01, "rev-vdW-DF2_prefactor_over_the_top_at_300_°C_per_s": "1.7e+13", "log10_rate_constant_per_s": {"rev-vdW-DF2": [4.1, 5.7, 6.9], "r²SCAN+rVV10": [3.4, 5.2, 6.4], "optB88-vdW": [4.1, 5.7, 6.9], "RPBE": [8.7, 9.5, 10.1], "range": [5.3, 4.3, 3.7], "range_without_RPBE": [0.7, 0.5, 0.5]}}, "backward": {"rev-vdW-DF2_zero_point_change_to_the_top_eV": 0.0, "rev-vdW-DF2_prefactor_over_the_top_at_300_°C_per_s": "1.8e+12", "log10_rate_constant_per_s": {"rev-vdW-DF2": [6.3, 7.4, 8.1], "r²SCAN+rVV10": [6.2, 7.3, 8.0], "optB88-vdW": [7.1, 8.0, 8.6], "RPBE": [5.2, 6.4, 7.3], "range": [1.9, 1.6, 1.3], "range_without_RPBE": [0.9, 0.7, 0.6]}}}, "in_rev-vdW-DF2": {"apart": {"Al(iPr-amd)(C2H5)*": "Al to 1 Al and 1 Cu; N to 1 Al", "Al(iPr-amd)*": "Al to 3 Al and 1 Cu", "C2H5*": "C to 1 Al"}, "along_the_path": {"before": {"eV_against_the_top_on_the_structures_mesh": -0.83, "parting_Al1–C2_Å": 1.98, "bonded": "Al to 1 Al and 1 Cu; N to 1 Al"}, "top": {"eV_against_the_top_on_the_structures_mesh": 0.0, "parting_Al1–C2_Å": 2.75, "bonded": "Al to 2 Al and 1 Cu; C to 1 Al"}, "after": {"eV_against_the_top_on_the_structures_mesh": -0.07, "parting_Al1–C2_Å": 3.52, "bonded": "Al to 1 Al and 1 Cu; C to 1 Al"}}, "at_the_top": {"bonds_to_the_slab_Å": {"Al1–Cu(s)": [2.26], "Al1–Al(s)": [2.97, 3.13], "C2–Al(s)": [2.07]}, "own_bonds_Å": {"C2–C5": 1.53, "Al1–C13": 2.34, "C9–C13": 1.5, "Al1–N14": 1.92, "C13–N14": 1.35, "N14–C15": 1.46, "C15–C17": 1.53, "C15–C21": 1.53, "Al1–N25": 1.91, "C13–N25": 1.34, "N25–C26": 1.46, "C26–C28": 1.53, "C26–C32": 1.53}, "bader_charge_e": 0.28, "bader_charges_e": {"Al1": 1.92, "C2": -0.66, "C5": 0.02, "C9": 0.02, "C13": 0.96, "N14": -1.36, "C15": 0.38, "C17": 0.02, "C21": 0.02, "N25": -1.38, "C26": 0.38, "C28": 0.02, "C32": 0.02}, "work_function_eV": {"clean": 4.58, "with_it": 3.46}, "d_band_centre_of_the_bonded_atoms_when_clean_eV": -3.3, "largest_move_of_a_slab_atom_Å": 0.24, "wavenumbers_cm-1": "71i 22 29 33 41 54 60 68 85 93 102 128 131 143 170 188 196 213 232 232 238 240 266 276 292 376 386 393 420 424 469 508 549 568 570 670 797 825 851 865 901 903 915 923 924 928 972 1004 1010 1073 1109 1117 1124 1149 1150 1158 1173 1241 1300 1304 1326 1340 1346 1347 1354 1356 1367 1369 1397 1404 1426 1427 1428 1429 1430 1435 1439 1446 1448 1452 1453 1463 1491 2831 2851 2901 2904 2914 2927 2939 2943 2943 2957 2959 2968 2991 3004 3009 3010 3014 3015 3017 3022 3035 3073", "structure_Å": "Al1 0.00 0.00 1.87; C2 0.42 2.70 2.25; H3 -0.02 1.96 2.96; H4 -0.15 3.62 2.47; C5 1.91 2.89 2.56; H6 2.52 2.02 2.26; H7 2.32 3.75 2.01; H8 2.09 3.07 3.64; C9 -0.81 -1.20 5.42; H10 -1.70 -0.72 5.84; H11 0.03 -1.05 6.10; H12 -1.01 -2.28 5.34; C13 -0.50 -0.65 4.06; N14 0.74 -0.59 3.54; C15 1.95 -1.09 4.20; H16 1.66 -1.93 4.86; C17 2.60 0.00 5.05; H18 2.94 0.83 4.41; H19 3.47 -0.40 5.59; H20 1.90 0.42 5.79; C21 2.91 -1.62 3.15; H22 3.83 -2.00 3.61; H23 2.46 -2.44 2.56; H24 3.20 -0.82 2.45; N25 -1.39 -0.21 3.16; C26 -2.84 -0.04 3.29; H27 -3.17 0.21 2.26; C28 -3.59 -1.33 3.66; H29 -3.25 -2.17 3.03; H30 -4.66 -1.19 3.49; H31 -3.45 -1.60 4.72; C32 -3.21 1.15 4.17; H33 -2.95 0.99 5.22; H34 -2.70 2.06 3.82; H35 -4.30 1.34 4.11; Cu(s) 0.14 -0.01 -0.39; Al(s) 0.04 2.47 0.22; Al(s) 0.47 -2.45 -0.02"}}, "notes": ["Whatever has over nine atoms other than H is in a wider cell than the rest. Each energy is taken against its own cell's clean slab."], "run_times": ["a search for a fragment's poses with the learned potential PET-MAD (131 atoms): 2,051 s on 16 vCPUs (Intel Xeon).", "a search for a step's saddles with the learned potential PET-MAD (131 atoms): 2,203 s on 16 vCPUs (AMD EPYC).", "rev-vdW-DF2 search for a saddle and its ends in our DFT code, with the learned potential PET-MAD choosing the steps, 2 runs (131 atoms): 599 to 1,112 s each on 16 vCPUs (AMD EPYC, Intel Xeon).", "rev-vdW-DF2 relaxation of a slab in our DFT code (96 atoms): 142 s on 16 vCPUs (Intel Xeon).", "rev-vdW-DF2 single point on a slab in our DFT code, with a search for lower electronic states, 3 runs (96 to 131 atoms): 40 to 200 s each on 16 vCPUs (AMD EPYC, Intel Xeon).", "r²SCAN+rVV10 single point on a slab in our DFT code, with a search for lower electronic states, 2 runs (96 to 131 atoms): 136 to 148 s each on 16 vCPUs (AMD EPYC, Intel Xeon).", "optB88-vdW single point on a slab in our DFT code, with a search for lower electronic states, 2 runs (96 to 131 atoms): 31 to 41 s each on 16 vCPUs (AMD EPYC).", "RPBE single point on a slab in our DFT code, with a search for lower electronic states, 2 runs (96 to 131 atoms): 27 to 35 s each on 16 vCPUs (AMD EPYC).", "searches for saddles and their ends with a learned potential, and not DFT (131 atoms): 53 s on one shared H100.", "rev-vdW-DF2 force constants of an adsorbate by finite differences in our DFT code, 6 runs (131 atoms): 698 to 2,251 s each on 16 vCPUs (AMD EPYC, Intel Xeon)."]}